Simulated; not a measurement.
{"formula": "CoAsO2Cl", "space_group": "P2_1/m", "property": "band gap", "method": {"name": "HSE06, without phonons or spin–orbit coupling", "program": "dft", "known_error": "In our tests on 44 magnetic insulators of 3d metals, HSE06 missed the measured gap, mostly an edge of absorption, by 0.7 eV on average, and was usually too wide."}, "notes": ["Whether the gap is direct is judged in the zone of the magnetic cell, which is twice as large as the crystal's primitive cell and folds its bands.", "Excitations within a partly filled d shell can absorb light far below this gap.", "The remaining notes are on the crystal's structure and ground state.", "r²SCAN+U can choose the wrong magnetic order, or give one to a crystal that really has none."], "values": {"band_gap_eV": 3.76, "gap_type": "indirect", "least_direct_gap_eV": 3.8, "sizes_of_the_largest_moments_within_atomic_spheres_μB": {"Co": 2.64}}, "structure": {"cell": {"a": 5.82, "b": 3.748, "c": 6.997, "beta": 104.55}, "sites": [["Co", "2e", 0.1914, 0.25, 0.44], ["As", "2e", 0.1567, 0.25, 0.9035], ["O", "2e", 0.9628, 0.25, 0.0853], ["O", "2e", 0.9785, 0.25, 0.65], ["Cl", "2e", 0.5422, 0.25, 0.3213]], "relaxed_in": "r²SCAN+U (U = 2.3 eV on Co)", "starting_structure": "a calculated one from the Open Quantum Materials Database"}, "ground_state": {"method": "r²SCAN+U", "program": "dft", "energy_above_hull_meV_per_atom": 88, "band_gap_eV": 2.78, "magnetic_order": "antiferromagnetic"}, "run_times": {"this_property": ["HSE06 single point with band energies (20 atoms, 24 k-points, bands at 7 k-points, spin-polarised): 64 s on 16 vCPUs (Intel Xeon)."]}}